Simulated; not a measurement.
{"formula": "Ba3PuSb2O9", "space_group": "P-3m1", "property": "relaxed structure and formation energy", "method": {"name": "r²SCAN", "program": "dft", "known_error": "On compounds of Pa to Cm in our tests, with or without rVV10, it missed over 50 measured formation enthalpies by 0.07 to 0.08 eV per atom and 147 volumes by 2.2% on average."}, "notes": ["A learned potential took the relaxation's first steps, and DFT finished it. No distortion of lower symmetry was looked for, except any that an order of spins or orbitals brings, so the crystal may be unstable against one.", "The values with spin–orbit coupling rest on a further run, with no atom moved and the spins started along c. All the others leave it out. With Pa to Cm we haven't tested the coupling's effect on the formation energy against measurement, and it can differ much between functionals and between programs.", "The hull is built from a list of measured and predicted phases of these elements, in the same method. Most of those were relaxed by a learned potential and then loosely by DFT, which in a few left the potential's cell as it was.", "In our tests the cohesive energies of Th to Cm missed by up to 1 eV per atom.", "The density takes Pu's mass number as 244.", "A label such as Ba1 counts that element's sites, in the structure's order.", "Our list of phases has no other structure of this formula, so none was compared.", "A partly filled 5f shell has several states in r²SCAN, and a calculation can end in one that is up to 0.1 eV per atom above the lowest, with another gap and another ranking of the magnetic orders.", "The moments on plutonium are the spins alone, without the orbital moment, which opposes the spin and is usually as large or larger. The real moments on plutonium, and their order, may be quite different, or they may vanish.", "Plutonium has no stable isotope, so this crystal is radioactive.", "r²SCAN can give a metal moments that are too large, or that the real one lacks, and can choose the wrong order."], "caution": "Some of these results are doubtful; see the notes after them.", "values": {"formation_energy_eV_per_atom": -2.569, "energy_above_hull_meV_per_atom": 72, "cohesive_energy_eV_per_atom": 5.24, "band_gap_eV": 0.0, "states_at_fermi_level_per_eV_per_atom": 0.15, "unenhanced_sommerfeld_coefficient_mJ_per_K2_per_mol_of_atoms": 0.34, "density_g_per_cm3": 7.35, "volume_Å3_per_atom": 15.71, "magnetic_order": "antiferromagnetic", "kind_of_order_is_decided_in_this_method": true, "net_moment_μB_per_formula_unit": 0.0, "formation_energy_with_spin_orbit_eV_per_atom": -2.567, "band_gap_with_spin_orbit_eV": 0.0, "states_at_fermi_level_with_spin_orbit_per_eV_per_atom": 0.16, "dimensions_of_bonding": 3, "is_polar": false, "nearest_neighbours_Å": {"Sb–O": 2.05, "Pu–O": 2.24, "Ba–O": 2.96}, "neighbours": {"Ba1": "12 O (6 at 3.02 and 6 at 3.03 Å) [BaO₁₂ cuboctahedron]", "Ba2": "12 O (3 at 2.96, 6 at 3.03 and 3 at 3.10 Å) [BaO₁₂ cuboctahedron]", "Pu": "6 O at 2.24 Å [PuO₆ octahedron]", "Sb": "6 O (3 at 2.05 and 3 at 2.14 Å) [SbO₆ octahedron]", "O1": "2 Sb at 2.14 Å (180° apart) and 4 Ba (2 at 2.96 and 2 at 3.03 Å)", "O2": "1 Sb at 2.05 Å, 1 Pu at 2.24 Å and 4 Ba (1 at 3.02, 2 at 3.03 and 1 at 3.10 Å)"}, "shortest_distances_of_other_pairs_Å": {"Ba–Sb": 3.61, "Ba–Pu": 3.7}, "lowest_mixture_of_other_formulas": [{"formula": "Ba4Sb2O9", "space_group": "P6_3/m", "share_of_atoms": 0.5, "formation_energy_eV_per_atom": -2.485, "structure_is_by_analogy": true}, {"formula": "Ba2Sb2O5", "space_group": "Pnma", "share_of_atoms": 0.3, "formation_energy_eV_per_atom": -2.276, "structure_is_from": "the Materials Project"}, {"formula": "PuO2", "space_group": "Fm-3m", "share_of_atoms": 0.2, "formation_energy_eV_per_atom": -3.581, "structure_is_from": "the Materials Project"}], "energy_above_that_mixture_meV_per_atom": 72}, "structure": {"cell": {"a": 6.064, "c": 7.402}, "sites": [["Ba", "1a", 0, 0, 0], ["Ba", "2d", "1/3", "2/3", 0.3225], ["Pu", "1b", 0, 0, 0.5], ["Sb", "2d", "1/3", "2/3", 0.8345], ["O", "3e", 0.5, 0, 0], ["O", "6i", 0.1744, 0.8256, 0.6748]], "relaxed_in": "r²SCAN", "before_relaxation": {"source": "a calculated one from the Alexandria database", "space_group": "P-3m1", "cell": {"a": 6.113, "c": 7.477}, "sites": [["Ba", "1a", 0, 0, 0], ["Ba", "2d", "1/3", "2/3", 0.3231], ["Pu", "1b", 0, 0, 0.5], ["Sb", "2d", "1/3", "2/3", 0.8339], ["O", "3e", 0.5, 0, 0], ["O", "6i", 0.1718, 0.8282, 0.6713]]}}, "notes_on_the_results": {"notes": ["The states at the Fermi level are averaged over about 0.1 eV. Its bands overlap so little that this average may be what gives it most of them, so they and the Sommerfeld coefficient are only rough.", "Through its 12 O, Ba1 shares faces with 6 Ba, 2 Pu and 6 Sb, and corners with 12 Ba. Through its 12 O, Ba2 shares faces with 6 Ba, 3 Pu and 5 Sb, and corners with 12 Ba. Through its 6 O, Pu shares faces with 8 Ba, and corners with 6 Sb. Through its 6 O, Sb shares faces with 8 Ba, and corners with 3 Pu and 3 Sb (Sb–O–Sb 180°).", "The formation energy is relative to bcc Ba, distorted δ-Pu (not its usual form, antiferromagnetic in r²SCAN, unlike the real metal), rhombohedral Sb and O₂ molecules.", "In its magnetic order, a distortion strains the crystal by up to 0.3%, which is averaged out in the structure that is given.", "It has no gap, as the valence and conduction bands overlap, by at least 0.05 eV. r²SCAN puts the filled 5f levels of plutonium too high and the empty ones too low, which can close a gap. Such salts are usually insulators, so the real crystal may well have a gap.", "With spin–orbit coupling it has no gap, as the valence and conduction bands touch. Without it there is none, as they overlap by at least 0.05 eV."]}, "run_times": {"relaxation_and_ground_state": ["The learned potential PET-OMat, first guess at the structure, which DFT may not use (15 atoms): 9 s on 4 vCPUs (AMD EPYC).", "r²SCAN single point, 6 runs (15 atoms, spin-polarised): from 29 s to 1.8 min (both of those: 4×4×4 k-mesh, light settings) on 4 vCPUs (Intel Xeon), summing to 6.8 min.", "r²SCAN single point, 7 runs (spin-polarised): from 24 s (30 atoms, 50 k-points, light settings) to 8.8 min (30 atoms, 180 k-points) on 16 vCPUs, summing to 20 min.", "r²SCAN relaxation, 5 runs (spin-polarised): from 38 s (15 atoms, 144 k-points, 7 steps) to 7.8 min (30 atoms, 72 k-points, 7 steps) on 16 vCPUs, summing to 24 min.", "r²SCAN single point with band energies, 3 runs (30 atoms, 180 k-points, spin-polarised): from 4.9 min (bands at 166 k-points) to 5.6 min (bands at 56 k-points) on 16 vCPUs (Intel Xeon), summing to 15 min.", "r²SCAN single point with density of states (30 atoms, 48 k-points, 384-point k-mesh for the density of states, spin-polarised): 2.7 min on 16 vCPUs (Intel Xeon).", "r²SCAN+SOC single point with density of states (30 atoms, 48 k-points, 384-point k-mesh for the density of states): 30 min on 16 vCPUs (Intel Xeon).", "r²SCAN+SOC single point with band energies (30 atoms, 48 k-points, bands at 15 k-points): 24 min on 16 vCPUs (Intel Xeon).", "Together these used 31 vCPU-hours."]}}